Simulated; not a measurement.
{"formula": "NaCu2NiCl6", "space_group": "P-1", "property": "refractive index and optical absorption", "method": {"name": "r²SCAN+U by independent particles, moved to HSE06's gap, without excitons, local fields, phonons or spin–orbit coupling", "program": "dft", "known_error": "Our tests don't cover a spectrum that fails its checks."}, "notes": ["In a magnet one shift for all transitions is crude, and those within an ion's own shell, which colour many such crystals, are missing.", "HSE06 can hold up moments and open a false gap in a compound that is really a metal, as many with one d electron or a mixed valence are.", "The remaining notes are on the crystal's structure and ground state.", "r²SCAN binds monovalent Cu in halides too weakly against divalent Cu and the metal, by 0.3 to 0.5 eV for each Cu atom in our tests against measurement. So it makes the real CuCl, CuBr and CuI unstable, and halides with less Cu too stable.", "r²SCAN+U can choose the wrong magnetic order, or give one to a crystal that really has none."], "caution": "Some of these results are doubtful; see the notes after them.", "structure": {"cell": {"a": 6.084, "b": 6.107, "c": 7.248, "alpha": 69.73, "beta": 65.39, "gamma": 63.98}, "sites": [["Na", "1a", 0, 0, 0], ["Cu", "2i", 0.1652, 0.1879, 0.4764], ["Ni", "1h", 0.5, 0.5, 0.5], ["Cl", "2i", 0.116, 0.4124, 0.7152], ["Cl", "2i", 0.2381, 0.8813, 0.3063], ["Cl", "2i", 0.4471, 0.7396, 0.7228]], "relaxed_in": "r²SCAN+U (U = 2.4 eV on Ni)", "starting_structure": "a calculated one from the Alexandria database"}, "values": {"refractive_index_at_589_nm": null, "onset_of_direct_absorption_at_1_per_μm_eV": null}, "ground_state": {"method": "r²SCAN+U", "program": "dft", "energy_above_hull_meV_per_atom": 38, "magnetic_order": "antiferromagnetic"}, "notes_on_the_results": {"notes": ["The unshifted direct gap is under 0.15 eV. The dipoles grow as one over that gap, and a shift doesn't shrink them, so the absorption near the edge can be far too high. So none of the figures in these notes is given as a value.", "Optical spectrum by independent particles, in the DFT code with r²SCAN+U, without excitons, local fields, phonons or spin–orbit coupling. Every transition is moved up by 0.04 eV, which makes the least direct gap 0.14 eV, as in HSE06. That is also its band gap.", "The transition across r²SCAN+U's least direct gap is weak: its Kane energy 2|p|²/m is 0.04 eV, as a mean over polarisations. No transition at that point up to 3.0 eV higher has a mean Kane energy of 1 eV. But absorption is strong just above that gap, from transitions at other k-points, so this one doesn't describe the edge, which is given no Kane energy.", "Averaged over polarisations, absorption reaches 1 per μm (10⁴ cm⁻¹) at 0.14 eV, which is at the band gap of 0.14 eV, and 10 per μm at 0.16 eV. At 589 nm (2.10 eV) it is 1.0 per μm.", "The polarisations' onsets lie close together: their spread, from where one reaches 1 per μm to where all do, is 0.04 eV.", "Up to 7 eV, the mean ε₂, smoothed by 0.1 eV, has peaks of 0.60 at 1.0 eV, 1.0 at 2.9 eV, 1.1 at 3.4 eV and 0.90 at 4.8 eV.", "With the ions held, the mean permittivity is 45.25 in the static limit, for a long-wave index of 6.73 and a birefringence of 9.189. At 589 nm the mean refractive index is 1.89 (1.83 at 36° from b, 1.89 at 54° from b and 1.94 at 54° from a), with a birefringence of 0.103. That photon's energy lies above the direct gap, so the index there is the real part of a complex one, and can change fast with the wavelength. The mean index rises by 0.1783 from 656 to 486 nm, for an Abbe number of 5.0, which doesn't count, since the crystal absorbs at or near those wavelengths.", "Sunlight (AM1.5G) offers 69.0 mA/cm² above the band gap of 0.14 eV, of which a film 500 nm thick on a mirror, with no reflection at its front, absorbs 39.7. With only the radiative loss of a perfect absorber with that gap, the film's efficiency would be 0.2%.", "The remaining notes are on the crystal's structure and ground state.", "The crystal's relaxation began in space group R-3 with 10 atoms in the primitive cell, and didn't keep that symmetry.", "The crystal has moments on Cu, which has no U, and in our tests on such compounds so narrow a gap in r²SCAN+U was typically a seventh of HSE06's."]}, "run_times": {"this_property": ["HSE06 single point with band energies, 3 runs (20 atoms, 18 k-points, spin-polarised): from 59 s to 2.0 min (both of those: bands at 13 k-points) on 16 vCPUs (Intel Xeon), summing to 4.1 min.", "PBEsol+U single point, 2 runs (20 atoms, 8 k-points, spin-polarised): 12 s each on 4 vCPUs (Intel Xeon).", "PBEsol+U search for the lowest filling of the orbitals (20 atoms, 8 k-points, spin-polarised, light settings): 25 s on 4 vCPUs (Intel Xeon).", "r²SCAN+U single point with independent-particle optics (20 atoms, 224 k-points, 199 bands, k·p interpolation between the k-points, spin-polarised): 4.8 min on 16 vCPUs (Intel Xeon).", "r²SCAN+U single point with independent-particle optics (20 atoms, 224 k-points, 1 k-point for the optics, 35 empty bands, spin-polarised): 13 min on 16 vCPUs (Intel Xeon).", "Together these used 6.0 vCPU-hours."]}}